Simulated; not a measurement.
{"formula": "Pu2Ti2O7", "space_group": "C2/m", "property": "orbital make-up of the electronic states", "method": {"name": "r²SCAN+U (U = 1 eV on Pu and 1.4 eV on Ti), with Löwdin's projections of the states", "program": "dft", "known_error": "We haven't tested it with a U on an f shell, and without a U another choice of orbitals often changes a share by 10 to 60% of itself, and typically moves a centre by 0.1 eV, or by 0.3 for an early metal's d and 0.7 for a metal's p."}, "notes": ["The DFT code projects the states on free atoms' orbitals, made orthogonal by Löwdin's method, and our own script averages over energy, so counts and shares are approximate.", "A shell's centre is the mean energy of the middle 80% of its filled states, over all its element's atoms, and its marks are the means around their 10% and 90% points. Its count includes its share of the bonds, so a formally empty shell has one too.", "What a shell has below the lowest energy that is counted, as in the 2s bands of N, O and F, is left out, so its count can be short.", "Energies are from the valence-band top, and states are counted down to −12 eV. A shell may have gaps between its marks, so its centre is a mean and needn't be a level. Weight in a distant band can pull a mark far out, and the centre too.", "The U lowers the filled states of the shell that it acts on and raises the empty ones, so these figures depend on its size.", "In reality the 5f states of Pu are much changed by spin–orbit coupling and by correlation, which are left out, so their figures are only a rough guide.", "The shares of the highest filled and the lowest empty state are means over any states that are degenerate with them. Those within 0.3 eV can differ, since a flatter band nearby can outweigh that state.", "The rest of the states lies in shells that aren't named, such as most elements' outer s, or in no orbital, as between the atoms. Most metals' empty p shells aren't projected on, so their neighbours' counts and shares take in part of that weight.", "The d shell of Pu is wide enough to take in part of the neighbours' states, so its weight in the filled states can be too high.", "The remaining notes are on the crystal's structure and ground state.", "With spin–orbit coupling a gap in r²SCAN+U is usually too narrow, so it needn't be nearer the real one than the gap without.", "r²SCAN+U can choose the wrong magnetic order, or give one to a crystal that really has none."], "caution": "The crystal's structure or ground state is in some doubt; see the notes after the results.", "values": {"filled_shells": {"Pu 6d": {"electrons_per_atom": 1.1, "centre_eV": -4.77, "lower_mark_eV": -5.6, "upper_mark_eV": -3.4}, "Pu 5f": {"electrons_per_atom": 5.2, "centre_eV": -0.5, "lower_mark_eV": -2.7, "upper_mark_eV": 0.0}, "Ti 3d": {"electrons_per_atom": 2.0, "centre_eV": -4.86, "lower_mark_eV": -5.7, "upper_mark_eV": -3.5}, "O 2p": {"electrons_per_atom": 4.8, "centre_eV": -4.24, "lower_mark_eV": -5.5, "upper_mark_eV": -3.0}}, "shares_within_0.3_eV_of_the_valence_band_top_percent": {"Pu 5f": 93, "O 2p": 4, "Ti 3d": 1, "the rest": 1}, "shares_within_0.3_eV_of_the_conduction_band_bottom_percent": {"Pu 5f": 60, "Ti 3d": 33, "O 2p": 4, "Pu 6d": 2, "the rest": 2}, "shares_of_the_highest_filled_state_percent": {"Pu 5f": 90, "O 2p": 6, "Ti 3d": 2, "Pu 6d": 1, "the rest": 2}, "shares_of_the_lowest_empty_state_percent": {"Pu 5f": 66, "Ti 3d": 27, "O 2p": 4, "Pu 6d": 1, "the rest": 2}}, "structure": {"cell": {"a": 7.089, "b": 9.72, "c": 5.211, "beta": 102.03}, "sites": [["Pu", "4g", 0, 0.3088, 0], ["Ti", "4i", 0.2354, 0, 0.4058], ["O", "2c", 0, 0, 0.5], ["O", "4i", 0.4116, 0, 0.7201], ["O", "8j", 0.2381, 0.1567, 0.2129]], "relaxed_in": "r²SCAN+U (U = 1 eV on Pu and 1.4 eV on Ti)", "starting_structure": "a calculated one from the Open Quantum Materials Database"}, "ground_state": {"method": "r²SCAN+U", "program": "dft", "energy_above_hull_meV_per_atom": 99, "magnetic_order": "antiferromagnetic"}, "notes_on_the_results": {"notes": ["The remaining notes are on the crystal's structure and ground state.", "The crystal lies 99 meV per atom above another structure of this formula, one built by analogy in space group Fd-3m.", "The ground state's moments on plutonium are the spins alone, without the orbital moments that spin–orbit coupling brings. The real moments on plutonium, and their order, may be quite different, or they may vanish.", "The electrons with a U may settle in several states, and this is the lowest that a search found in this cell."]}, "run_times": {"this_property": ["r²SCAN+U single point with density of states (11 atoms, 5×5×5 k-mesh, 1,100-point k-mesh for the density of states, spin-polarised): 72 s on 16 vCPUs (AMD EPYC)."]}}